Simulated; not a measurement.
{"formula": "Li2BaPa2O7", "space_group": "I4/mmm", "property": "effective masses", "method": {"name": "r²SCAN without spin–orbit coupling or phonons, as the bare bands' conductivity masses, averaged over each edge's carriers at 300 K", "program": "The DFT code and BoltzTraP2 26.3.1"}, "notes": ["A carrier's mass is the harmonic mean over directions.", "The distance to the next band is the least at one k-point, among the states within 0.1 eV of the edge.", "Values are capped at 50 mₑ. A heavier mass is only rough, and the interpolation's noise can make it far too light.", "In reality an actinide's 5f bands are much changed by spin–orbit coupling and by correlation, which are left out, so the figures for any edge that is made of them are only a rough guide.", "Coordinates of k are in the reciprocal axes of the conventional cell.", "The remaining notes are on the crystal's structure and ground state.", "Few compounds of Pa have been made, so a missing competing phase is likelier than usual.", "Where empty 5f levels set the gap, that in r²SCAN can be far narrower than a hybrid functional's, and we haven't tested it against measurement.", "With spin–orbit coupling a gap in r²SCAN is usually too narrow, so it needn't be nearer the real one than the gap without."], "caution": "Some of these results are doubtful; see the notes after them.", "values": {"electron_mass_mₑ": 17, "electron_masses_by_direction_mₑ": {"in the ab plane": 11, "along c": "over 50"}, "electron_density_of_states_mass_mₑ": 17, "effective_density_of_conduction_states_at_300_K_per_cm3": 1.7e+21, "conduction_bottom_at": "zone-boundary point k = (0.5, 0.5, 0)", "distance_to_the_next_conduction_band_eV": 0.0, "hole_mass_mₑ": 1.8, "hole_masses_by_direction_mₑ": {"in the ab plane": 2.0, "along c": 1.5}, "hole_density_of_states_mass_mₑ": 2.8, "effective_density_of_valence_states_at_300_K_per_cm3": 1.2e+20, "valence_top_at": "zone-boundary point k = (0, 0, 1)", "distance_to_the_next_valence_band_eV": 0.0}, "structure": {"cell": {"a": 4.348, "c": 19.028}, "sites": [["Li", "4d", 0, 0.5, 0.25], ["Ba", "2a", 0, 0, 0], ["Pa", "4e", 0, 0, 0.3824], ["O", "2b", 0, 0, 0.5], ["O", "4e", 0, 0, 0.2743], ["O", "8g", 0, 0.5, 0.1044]], "relaxed_in": "r²SCAN", "starting_structure": "a calculated one from the Alexandria database"}, "ground_state": {"method": "r²SCAN", "program": "dft", "energy_above_hull_meV_per_atom": 56, "magnetic_order": "none"}, "notes_on_the_results": {"notes": ["Electrons, whose edge lies at the zone-boundary point k = (0.5, 0.5, 0): 11.2 mₑ in the ab plane and 1400 along c, with a harmonic mean of 16.7. Their density-of-states mass, with all bands and valleys, is 16.6 mₑ. At the edge's own wavevector, the next band lies 0.05 eV higher. Among the states within 0.1 eV of the edge, that vertical distance falls to zero.", "HSE06 puts the conduction bottom at zone-boundary point k = (0, 0, 1), so the electrons' masses may differ from these.", "With spin–orbit coupling the valence top is at Γ, so the holes' masses may differ from these."], "on_the_method": {"known_error": "We have no test on bands as narrow as its electrons', whose masses depend strongly on the functional, and whose real carriers often hop as small polarons."}}, "run_times": {"this_property": ["r²SCAN single point with band energies, 3 runs (12 atoms, 64 k-points): from 4 s (bands at 1 k-point) to 14 s (bands at 48 k-points) on 4 vCPUs, summing to 24 s.", "r²SCAN single point with band energies, 4 runs (12 atoms, 64 k-points): from 8 s to 10 s (both of those: bands at 320 k-points) on 16 vCPUs, summing to 36 s.", "BoltzTraP2, band interpolation and Boltzmann transport (12 atoms, 13 bands, 431 irreducible k-points): 28 s on 4 vCPUs (AMD EPYC).", "Together these used 13 vCPU-minutes."]}}